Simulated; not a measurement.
{"formula": "In2CrZr2S6", "space_group": "C2/m", "property": "magnetic ordering temperature, exchange couplings and magnons", "method": {"name": "r²SCAN fit to collinear orders' energies, with a classical Monte Carlo", "program": "The DFT code and UppASD 6.0.2", "known_error": "On insulators in our tests, it came within a quarter of the measured ordering temperature for 8 of 17, and was mostly too high."}, "notes": ["These values belong to the calculated collinear order, which may well not be the real one, and another order would have others.", "The couplings are from the energies of collinear orders, with the relaxed crystal held. 10 runs were made, in cells of up to 22 atoms. The k-meshes have 36 to 45 points.", "The model leaves out anisotropy, which can hold a collinear order against a small gain.", "The Curie–Weiss temperature is much rougher than an ordering temperature, and can have the wrong sign where couplings compete.", "A coupling's neighbours are the number of such pairs that an atom of its first site has, on average.", "With the same couplings, quantum spins S would have mean-field and Curie–Weiss temperatures (S + 1)/S times as large as these classical ones.", "For Cr, Mn, Fe and Ni, r²SCAN's couplings are about 1.2 to 2.2 times too strong (judging by Alaei et al., arXiv:2504.15764). Classical spins order too low, which partly hides that in the temperature.", "The remaining notes are on the crystal's structure and ground state.", "r²SCAN can choose the wrong magnetic order, or give one to a crystal that really has none."], "caution": "Some of these results are doubtful; see the notes after them.", "values": {"neel_temperature_K": null, "mean_field_temperature_K": null, "curie_weiss_temperature_K": 0.73, "model_keeps_the_order": false, "magnon_bandwidth_meV": null, "mean_spins_with_what_they_induce_μB": {"Cr": 3.9}, "chief_couplings": [{"pair": "Cr–Cr", "distance_Å": 6.35, "neighbours": 2, "spins": "parallel", "J_meV": 1.27}, {"pair": "Cr–Cr", "distance_Å": 6.36, "neighbours": 4, "spins": "opposed", "J_meV": -1.35}, {"pair": "Cr–Cr", "distance_Å": 7.75, "neighbours": 2, "spins": "opposed", "J_meV": 1.34}, {"pair": "Cr–Cr", "distance_Å": 8.61, "neighbours": 2, "spins": "opposed", "J_meV": 0.3}, {"pair": "Cr–Cr", "distance_Å": 9.35, "neighbours": 4, "spins": "parallel", "J_meV": -0.06}]}, "structure": {"cell": {"a": 6.346, "b": 11.029, "c": 7.746, "beta": 105.43}, "sites": [["In", "4g", 0, 0.1656, 0], ["Cr", "2c", 0, 0, 0.5], ["Zr", "4h", 0, 0.33, 0.5], ["S", "4i", 0.26, 0, 0.3156], ["S", "8j", 0.2359, 0.1672, 0.6986]], "relaxed_in": "r²SCAN", "starting_structure": "a calculated one from the Alexandria database"}, "ground_state": {"method": "r²SCAN", "program": "dft", "energy_above_hull_meV_per_atom": 51, "magnetic_order": "antiferromagnetic"}, "notes_on_the_results": {"notes": ["They are fitted to E = −Σ J e·e over pairs of unit vectors, so a positive J favours parallel spins. There are 5 couplings, out to 9.3 Å, which take in those of longer bonds. They have as many terms as there are energies, so nothing tests the fit. One of the orders lies 3.5 meV per spin below the calculated order.", "All of one atom's couplings add up to: Cr +4.39 meV. In such a sum each counts as positive where it favours this order. In the model, parallel spins lie 2.1 meV per spin above this order, with the structure held.", "Cooled in UppASD, the model ends in another collinear order, 3.5 meV per spin below this order. That gain is 61.7% of the cooled state's energy. In that state the Cr–Cr pairs at 7.75 Å that are opposed in this order have a mean cosine of +1.00, and the Cr–Cr pairs at 8.61 Å that are opposed in this order have a mean cosine of +1.00.", "In a classical Monte Carlo (UppASD) the cooled state orders at 34 K, against 44 K in mean field. Since that state isn't the collinear order that was calculated, neither of its temperatures is given as a value.", "The remaining notes are on the crystal's structure and ground state.", "Calculated moments can open a gap as narrow as this crystal's in one that is really a metal, as r²SCAN's do in TaSe₂, though a real gap may also be wider."]}, "run_times": {"this_property": ["r²SCAN single point, 10 runs (22 atoms, spin-polarised): from 12 s (36 k-points) to 23 s (45 k-points) on 16 vCPUs (AMD EPYC), summing to 2.7 min.", "UppASD, classical Heisenberg Monte Carlo temperature scan with the model's ground state (2 spins and 14 couplings per cell, supercells of some thousands of spins): 37 s on 16 vCPUs (AMD EPYC).", "Together these used 53 vCPU-minutes."]}}